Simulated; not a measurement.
{"formula": "TiV7", "space_group": "R-3m", "property": "magnetic ground state among collinear orders", "method": {"name": "r²SCAN", "program": "dft", "known_error": "On metals of V to Ni other than oxides and halides in our tests, it told rightly whether a magnet has a net moment or is an antiferromagnet in 82 of 96, made strong magnets' net moments 14% too large on average, and gave moments to 13 of 22 that have no magnetic order. Its competing phases and elements may have used any of our builds. Put on one zero, their energies agreed within 0.13 meV per atom in nine of ten, but about one magnetic run in fifty ended in another state."}, "notes": ["The moments are spins alone, and a site's is that within a sphere whose radius is about 0.4 of its atom's shortest bond.", "A label such as V1 counts that element's sites, in the structure's order.", "Plain r²SCAN's moments in the antiferromagnetic metals that we tested were about right where the measured ones are large, but 1 to 2 μB too high where those are about 2 μB or less. Plain r²SCAN also gives moments, small or large, to many metals that have no magnetic order."], "caution": "Some of these results are doubtful; see the notes after them.", "values": {"magnetic_order": "antiferromagnetic", "kind_of_order_is_decided_in_this_method": false, "net_moment_μB_per_formula_unit": 0.0, "site_moments_μB": {"Ti": [0.5, -0.5], "V1": [0.85, -0.85], "V2": [0.81, -0.81], "V3": [1.06, -1.06]}, "list_of_orders": [{"order": "the ground state's order (spins opposed in all of the V1–V1 pairs at 2.51 Å, none of the V1–V2 pairs at 2.57 Å, all of the V2–V2 pairs at 2.60 Å and all of the V1–V3 pairs at 2.61 Å)", "energy_meV_per_magnetic_atom": -2.2}, {"order": "spins opposed in all of the V1–V2 pairs at 2.57 Å, none of the V2–V2 pairs at 2.60 Å and all of the V1–V3 pairs at 2.61 Å (0.4 to 1.2 μB on only 93% of the V)", "energy_meV_per_magnetic_atom": -0.8}, {"order": "spins opposed in all of the V1–V1 pairs at 2.51 Å, 1/3 of the V1–V2 pairs at 2.57 Å, 1/3 of the V2–V2 pairs at 2.60 Å and 5/6 of the V1–V3 pairs at 2.61 Å (0.7 μB on only half of the Ti)", "energy_meV_per_magnetic_atom": -0.6}, {"order": "spins opposed in none of the V1–V1 pairs at 2.51 Å, all of the V1–V2 pairs at 2.57 Å, none of the V2–V2 pairs at 2.60 Å and none of the V1–V3 pairs at 2.61 Å", "energy_meV_per_magnetic_atom": 0}]}, "structure": {"cell": {"a": 8.591, "c": 10.581}, "sites": [["Ti", "6c", 0, 0, 0.1286], ["V", "6c", 0, 0, 0.3793], ["V", "18h", 0.1634, 0.8366, 0.4565], ["V", "18h", 0.1638, 0.8362, 0.7071]], "relaxed_in": "r²SCAN", "starting_structure": "a calculated one from the Alexandria database"}, "ground_state": {"method": "r²SCAN", "program": "dft", "energy_above_hull_meV_per_atom": 28}, "notes_on_the_results": {"notes": ["By their coarse meshes of k-points, the list's energies can be several meV off.", "The magnetic order is undecided, since the lowest states are too close to rank with confidence. One of them has a net moment of 1.2 μB per formula unit, and the values are for another. Spins are opposed in all of the V1–V1 pairs at 2.55 Å and in none of the V1–V2 pairs at 2.56 Å.", "This is the lowest state found from 67 collinear starts. The list's distances and energies, per V, are from rougher runs with fewer k-points, on the structure relaxed from parallel spins. With the two compared states relaxed and with the full k-points, this state lies 3.1 meV per V below the state that parallel spins led to. Some spins of a parallel start turned over by themselves, so there is no relaxed parallel state to compare with. The list leaves out further states, from +5.5 up."]}}